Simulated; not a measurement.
{"formula": "Y2Ni6B", "space_group": "R-3m", "property": "relaxed structure and formation energy", "method": {"name": "r²SCAN", "program": "dft", "known_error": "On alloys and other crystals with few anions or none in our tests, it missed measured formation enthalpies by 0.05 eV per atom and volumes by 1.5% on average. Its competing phases and elements may have used any of our builds. Put on one zero, their energies agreed within 0.13 meV per atom in nine of ten, but about one magnetic run in fifty ended in another state."}, "notes": ["A learned potential took the relaxation's first steps, and DFT finished it. No distortion of lower symmetry was looked for, except any that an order of spins or orbitals brings, so the crystal may be unstable against one.", "The hull is built from a list of measured and predicted phases of these elements, in the same method. Most of those were relaxed by a learned potential and then loosely by DFT, which in a few left the potential's cell as it was.", "In our tests the cohesive energies of 22 transition metals missed by 0.4 eV per atom on average, and a compound carries its elements' errors in proportion.", "The states at the Fermi level are averaged over about 0.1 eV.", "The formation energy is relative to hcp Y (ferromagnetic in r²SCAN, unlike the real metal; the moments lower that metal by about 40 meV per Y atom), ferromagnetic fcc Ni and α-rhombohedral B.", "Our list of phases has no other structure of this formula, so none was compared."], "values": {"formation_energy_eV_per_atom": -0.355, "energy_above_hull_meV_per_atom": 79, "cohesive_energy_eV_per_atom": 5.06, "band_gap_eV": 0.0, "states_at_fermi_level_per_eV_per_atom": 0.37, "unenhanced_sommerfeld_coefficient_mJ_per_K2_per_mol_of_atoms": 0.87, "density_g_per_cm3": 7.66, "volume_Å3_per_atom": 13.03, "magnetic_order": "none", "dimensions_of_bonding": 3, "is_polar": false, "nearest_neighbours_Å": {"Ni–B": 2.04, "Y–Ni": 2.7}, "neighbours": {"Y": "12 Ni (6 at 2.70 and 6 at 2.80 Å) [cuboctahedron]", "Ni": "1 B at 2.04 Å, 6 Ni (2 at 2.60, 2 at 2.64 and 2 at 2.75 Å) and 4 Y (2 at 2.70 and 2 at 2.80 Å)", "B": "6 Ni at 2.04 Å [BNi₆ octahedron, angles 85 to 95°]"}, "shortest_distances_of_other_pairs_Å": {"Y–Y": 3.78}, "lowest_mixture_of_other_formulas": [{"formula": "YNi4B", "space_group": "P6/mmm", "share_of_atoms": 0.61, "formation_energy_eV_per_atom": -0.464, "structure_is_from": "the Materials Project"}, {"formula": "Y15Ni32", "space_group": "F-43m", "share_of_atoms": 0.333, "formation_energy_eV_per_atom": -0.371, "structure_is_from": "the Materials Project"}, {"formula": "Y3Ni7B2", "space_group": "P6_3/mmc", "share_of_atoms": 0.057, "formation_energy_eV_per_atom": -0.477, "structure_is_from": "the Materials Project"}], "energy_above_that_mixture_meV_per_atom": 79}, "structure": {"cell": {"a": 5.391, "c": 13.979}, "sites": [["Y", "6c", 0, 0, 0.2567], ["Ni", "18h", 0.1635, 0.8365, 0.5753], ["B", "3a", 0, 0, 0]], "relaxed_in": "r²SCAN", "before_relaxation": {"source": "a calculated one from the Alexandria database", "space_group": "R-3m", "cell": {"a": 5.445, "c": 14.123}, "sites": [["Y", "6c", 0, 0, 0.2574], ["Ni", "18h", 0.1642, 0.8358, 0.5752], ["B", "3a", 0, 0, 0]]}}, "notes_on_the_results": {"notes": ["No lower state came from starting with parallel spins."]}, "run_times": {"relaxation_and_ground_state": ["The learned potential PET-OMat, first guess at the structure, which DFT may not use (9 atoms): 6 s on 4 vCPUs (AMD EPYC).", "r²SCAN single point, 5 runs (9 atoms): from 10 s (108 k-points, spin-polarised) to 24 s (9×9×9 k-mesh) on 4 vCPUs (Intel Xeon), summing to 76 s.", "r²SCAN relaxation (9 atoms, 7×7×7 k-mesh, 7 steps): 9 s on 16 vCPUs (Intel Xeon).", "r²SCAN single point with band energies (9 atoms, 432 k-points, bands at 189 k-points): 8 s on 16 vCPUs (Intel Xeon).", "Together these used 10 vCPU-minutes."]}}